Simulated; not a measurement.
{"material": "amorphous Nd₀.₆Ga₀.₄O₀.₉₁N₀.₃₉ on InP", "family": "amorphous insulators on silicon, germanium and other cubic channels", "design": {"channel": "InP", "host": "Nd", "guest": "Ga", "share": 0.4, "nitrogen": 0.3}, "what": "one cell of amorphous Nd₀.₆Ga₀.₄O₀.₉₁N₀.₃₉", "formula": "Ga18Nd27N17O42", "method": "Quenched from the melt with the learned potential PET-MAD, which also gave the vibrations, and relaxed with its cell in r²SCAN (our DFT code). The gap with vibrations is from one snapshot, so its difference from the gap at rest is noisy. A gap is at Γ. It passes over one filled level for every 20 anions, and up to as many empty ones that are spread over fewer than ten atoms. The optical permittivity is from r²SCAN in VASP.", "check_against_measurements": {"summary": "This method failed its check, against internal photoemission from one group on 12 channels and photoemission from seven groups on silicon. Between channels, a change in the insulator's conduction edge over the channel's valence edge was 0.68 eV off (root mean square), where 0.5 was allowed and predicting no change gives 0.70. A change of insulator was 0.69 eV off for electrons, against 0.64, and 0.87 for holes, against 0.92. Without silica, both were about twice as far off as predicting no change. Against internal photoemission, the conduction edges of insulators other than silica lay 0.5 eV too low on silicon, on average, and 0.5 eV too high on germanium. Barriers for holes were 0.7 eV too high on average, and Al₂O₃'s and HfO₂'s on silicon 0.9 to 2.3 eV too high. Nine of the alloy channels weren't compared, SiGe among them. The channel's gap, which the barrier for electrons subtracts, is unchecked, as are the density, the permittivity and the bonds.", "properties": {}}, "known_limit": "Where our DFT code holds a lanthanide's 4f shell in the core, it uses pslibrary's PAW files with an added f projector. That projector was set by agreement with VASP, so a repeat in VASP isn't wholly independent.", "caveats": ["The learned potential treated Nd as La. DFT has Nd with its 4f shell in the core, so the edges leave out any 4f levels.", "By our own rule, a cell is partly crystallised if its cations' strongest Bragg peak is over half a perfect crystal's. Glassy ones have 0.15 to 0.4 of it, and some lie between.", "The hybrid's gaps of these glasses can miss those of real films by about 2 eV either way. Silica's is 9.9 eV against a measured 8.9 (Afanas'ev and Stesmans, 2000)."], "quench_ps": 13.8, "partly_crystallised": false, "density_g_cm3": 6.235, "optical_permittivity_zz": 4.642, "gap_ev": {"r2scan": 2.551, "hse06": 3.35, "dielectric_dependent_pbe0": 3.8, "dielectric_dependent_pbe0_with_vibrations": 3.526}, "cations": {"Ga": {"anions_around": 3.889, "median_bond_angstrom": 1.898}, "Nd": {"anions_around": 6.185, "median_bond_angstrom": 2.436}}, "largest_force_left_ev_angstrom": 0.048, "structure_from_learned_potential": {"lattice_angstrom": [[12.035, 0.0, 0.0], [0.0, 12.035, 0.0], [0.0, 0.0, 12.035]], "sites_fractional": [["O", 0.1358, 0.9663, 0.5042], ["Ga", 0.4882, 0.425, 0.3262], ["Ga", 0.4425, 0.913, 0.4303], ["Ga", 0.6682, 0.4585, 0.0806], ["Nd", 0.5444, 0.2097, 0.7544], ["O", 0.1518, 0.29, 0.0008], ["Nd", 0.1665, 0.341, 0.1968], ["Ga", 0.4076, 0.4542, 0.1272], ["Ga", 0.7064, 0.3003, 0.9398], ["Nd", 0.6074, 0.1461, 0.421], ["O", 0.4794, 0.0305, 0.1555], ["N", 0.1411, 0.7609, 0.7712], ["Ga", 0.249, 0.9414, 0.0419], ["Nd", 0.1891, 0.3221, 0.7274], ["O", 0.3559, 0.2879, 0.8411], ["O", 0.2209, 0.2646, 0.369], ["O", 0.5469, 0.7384, 0.1398], ["O", 0.6308, 0.163, 0.9355], ["Nd", 0.3007, 0.0497, 0.5835], ["O", 0.9596, 0.3549, 0.3391], ["Nd", 0.7292, 0.5025, 0.7679], ["Ga", 0.7687, 0.7883, 0.7795], ["O", 0.3357, 0.4842, 0.2745], ["O", 0.189, 0.6393, 0.5191], ["N", 0.9294, 0.166, 0.6475], ["Nd", 0.0313, 0.4541, 0.952], ["O", 0.6456, 0.8973, 0.8176], ["Nd", 0.4248, 0.4799, 0.8543], ["O", 0.4058, 0.68, 0.8293], ["Ga", 0.8206, 0.6297, 0.9804], ["N", 0.763, 0.5819, 0.1234], ["O", 0.9826, 0.7723, 0.563], ["Nd", 0.5806, 0.9205, 0.6405], ["N", 0.3973, 0.8589, 0.5651], ["Nd", 0.0436, 0.6096, 0.6646], ["N", 0.511, 0.4986, 0.4644], ["N", 0.7143, 0.6781, 0.8762], ["Ga", 0.3564, 0.0055, 0.2443], ["O", 0.3555, 0.5659, 0.0372], ["Nd", 0.1144, 0.0719, 0.3313], ["N", 0.3863, 0.2691, 0.5579], ["Nd", 0.2255, 0.6904, 0.9334], ["Nd", 0.7637, 0.0087, 0.9237], ["O", 0.7827, 0.485, 0.4285], ["Nd", 0.2466, 0.461, 0.4689], ["O", 0.8809, 0.5119, 0.6507], ["Ga", 0.6363, 0.6333, 0.2029], ["O", 0.1893, 0.1093, 0.7373], ["O", 0.656, 0.1115, 0.6195], ["Ga", 0.0224, 0.8162, 0.875], ["O", 0.6931, 0.8977, 0.052], ["N", 0.5532, 0.4918, 0.1948], ["Nd", 0.0058, 0.9616, 0.6557], ["N", 0.0991, 0.8957, 0.9927], ["O", 0.6674, 0.6793, 0.3492], ["O", 0.1766, 0.5155, 0.833], ["O", 0.3444, 0.8188, 0.0312], ["N", 0.2146, 0.9954, 0.1874], ["N", 0.3678, 0.3084, 0.1032], ["Ga", 0.8074, 0.1106, 0.5725], ["N", 0.4949, 0.2715, 0.3191], ["N", 0.2824, 0.0831, 0.9698], ["O", 0.0994, 0.4196, 0.5764], ["O", 0.0187, 0.3287, 0.8045], ["O", 0.9934, 0.9294, 0.2989], ["Nd", 0.8491, 0.2214, 0.2456], ["Nd", 0.5485, 0.7836, 0.9476], ["Nd", 0.3545, 0.6976, 0.2011], ["Nd", 0.8165, 0.7897, 0.471], ["N", 0.8937, 0.8794, 0.8098], ["O", 0.7646, 0.2971, 0.7971], ["Ga", 0.4608, 0.4077, 0.5856], ["Nd", 0.9128, 0.3566, 0.53], ["O", 0.7436, 0.3143, 0.0972], ["Ga", 0.369, 0.2241, 0.4038], ["O", 0.6852, 0.1091, 0.2438], ["Ga", 0.3019, 0.2417, 0.9828], ["O", 0.8391, 0.9637, 0.5432], ["O", 0.9709, 0.6872, 0.9774], ["O", 0.4161, 0.8576, 0.291], ["Ga", 0.9053, 0.2283, 0.7869], ["Nd", 0.317, 0.7083, 0.6574], ["O", 0.9041, 0.1476, 0.9208], ["Ga", 0.6506, 0.5503, 0.4341], ["N", 0.4371, 0.0449, 0.7356], ["Nd", 0.907, 0.5314, 0.2678], ["O", 0.9484, 0.7008, 0.3349], ["O", 0.3395, 0.4935, 0.6453], ["O", 0.1708, 0.7317, 0.2276], ["O", 0.5521, 0.4095, 0.7087], ["Nd", 0.072, 0.1088, 0.005], ["O", 0.7962, 0.2007, 0.441], ["O", 0.7155, 0.7611, 0.634], ["O", 0.8486, 0.4858, 0.9209], ["Nd", 0.5419, 0.207, 0.1251], ["Nd", 0.6163, 0.9145, 0.221], ["Ga", 0.3168, 0.0706, 0.8237], ["N", 0.5997, 0.4204, 0.9441], ["N", 0.3731, 0.0615, 0.3928], ["O", 0.0265, 0.1782, 0.1833], ["Nd", 0.1106, 0.7871, 0.4163], ["O", 0.5984, 0.9427, 0.4292], ["O", 0.0524, 0.4813, 0.1459], ["Nd", 0.0147, 0.8089, 0.1543]]}, "structure_after_r2scan": {"lattice_angstrom": [[11.054, -0.194, 0.376], [-0.194, 12.085, -0.252], [0.376, -0.252, 12.102]], "sites_fractional": [["O", 0.1258, 0.9933, 0.5003], ["Ga", 0.4831, 0.4189, 0.3106], ["Ga", 0.4466, 0.8945, 0.437], ["Ga", 0.7177, 0.4656, 0.0837], ["Nd", 0.5489, 0.2203, 0.7647], ["O", 0.1448, 0.287, 0.0331], ["Nd", 0.196, 0.3582, 0.2058], ["Ga", 0.4801, 0.451, 0.0737], ["Ga", 0.7075, 0.2929, 0.95], ["Nd", 0.5969, 0.1468, 0.4061], ["O", 0.4648, 0.9739, 0.1557], ["N", 0.1384, 0.7482, 0.775], ["Ga", 0.2367, 0.9507, 0.0563], ["Nd", 0.1895, 0.3389, 0.7101], ["O", 0.3506, 0.2929, 0.8328], ["O", 0.1904, 0.2312, 0.3553], ["O", 0.5578, 0.7414, 0.162], ["O", 0.6269, 0.1584, 0.9556], ["Nd", 0.3013, 0.0551, 0.5907], ["O", 0.0047, 0.3831, 0.3023], ["Nd", 0.7346, 0.4957, 0.772], ["Ga", 0.7434, 0.779, 0.7843], ["O", 0.3277, 0.4959, 0.2892], ["O", 0.2024, 0.6681, 0.5222], ["N", 0.9436, 0.2056, 0.615], ["Nd", 0.029, 0.4321, 0.9717], ["O", 0.6166, 0.8883, 0.844], ["Nd", 0.4116, 0.4902, 0.8403], ["O", 0.3954, 0.6807, 0.8335], ["Ga", 0.837, 0.6461, 0.9679], ["N", 0.8051, 0.5976, 0.1192], ["O", 0.979, 0.8119, 0.5752], ["Nd", 0.5918, 0.9409, 0.6551], ["N", 0.4041, 0.8788, 0.5834], ["Nd", 0.0085, 0.6355, 0.6273], ["N", 0.5118, 0.4824, 0.4585], ["N", 0.6988, 0.6674, 0.8852], ["Ga", 0.3338, 0.9679, 0.2674], ["O", 0.403, 0.5781, 0.0292], ["Nd", 0.0522, 0.0772, 0.3416], ["N", 0.3546, 0.2661, 0.5587], ["Nd", 0.1965, 0.6718, 0.9375], ["Nd", 0.7598, 0.9888, 0.9372], ["O", 0.7798, 0.4234, 0.3666], ["Nd", 0.2643, 0.5004, 0.4779], ["O", 0.8386, 0.5081, 0.6063], ["Ga", 0.656, 0.6361, 0.2092], ["O", 0.1708, 0.0757, 0.7575], ["O", 0.6437, 0.1476, 0.5968], ["Ga", 0.024, 0.8293, 0.8729], ["O", 0.7946, 0.9001, 0.0935], ["N", 0.5822, 0.4878, 0.1964], ["Nd", 0.9895, 0.9805, 0.6699], ["N", 0.0884, 0.9315, 0.9821], ["O", 0.7066, 0.6576, 0.3551], ["O", 0.1997, 0.4875, 0.8604], ["O", 0.3092, 0.8039, 0.0455], ["N", 0.1824, 0.9738, 0.2115], ["N", 0.3879, 0.3221, 0.0899], ["Ga", 0.8108, 0.1306, 0.5564], ["N", 0.4748, 0.2649, 0.31], ["N", 0.2969, 0.0921, 0.9878], ["O", 0.0954, 0.4439, 0.5787], ["O", 0.0364, 0.2916, 0.8379], ["O", 0.9389, 0.895, 0.3383], ["Nd", 0.8389, 0.2532, 0.2329], ["Nd", 0.5149, 0.7581, 0.9671], ["Nd", 0.3115, 0.6724, 0.1957], ["Nd", 0.8083, 0.8024, 0.4734], ["N", 0.8804, 0.8694, 0.8129], ["O", 0.7638, 0.2989, 0.8027], ["Ga", 0.4622, 0.3945, 0.5809], ["Nd", 0.9264, 0.3693, 0.4944], ["O", 0.8196, 0.3371, 0.0582], ["Ga", 0.3423, 0.2135, 0.4035], ["O", 0.6709, 0.1184, 0.222], ["Ga", 0.3034, 0.2547, 0.9783], ["O", 0.8065, 0.981, 0.5796], ["O", 0.986, 0.7195, 0.9886], ["O", 0.351, 0.8214, 0.33], ["Ga", 0.9094, 0.2282, 0.7654], ["Nd", 0.3189, 0.7249, 0.6697], ["O", 0.897, 0.1039, 0.852], ["Ga", 0.6725, 0.5219, 0.4218], ["N", 0.4423, 0.0582, 0.7416], ["Nd", 0.9613, 0.5666, 0.2616], ["O", 0.9653, 0.649, 0.4319], ["O", 0.3415, 0.4964, 0.6537], ["O", 0.1102, 0.7192, 0.2362], ["O", 0.5549, 0.4048, 0.7033], ["Nd", 0.0534, 0.1223, 0.9766], ["O", 0.8306, 0.1783, 0.4087], ["O", 0.6938, 0.7661, 0.6413], ["O", 0.9036, 0.5296, 0.8713], ["Nd", 0.4967, 0.1607, 0.1253], ["Nd", 0.6416, 0.9171, 0.222], ["Ga", 0.31, 0.0593, 0.8367], ["N", 0.6159, 0.4248, 0.9611], ["N", 0.396, 0.0498, 0.3939], ["O", 0.9736, 0.1325, 0.1662], ["Nd", 0.1158, 0.8075, 0.4153], ["O", 0.6169, 0.9227, 0.4156], ["O", 0.1219, 0.5171, 0.1228], ["Nd", 0.9905, 0.8544, 0.1468]]}, "run_times": ["r²SCAN and HSE06 on the channel's crystal in our DFT code (8 atoms): 28 s on 16 vCPUs (AMD EPYC).", "melt, quench and vibrations of the glass with PET-MAD, 6 runs (104 atoms): 2,461 to 2,676 s each on 4 vCPUs (AMD EPYC).", "r²SCAN relaxation of the glass in our DFT code, 6 runs (104 atoms): 137 to 1,265 s each on 16 vCPUs (AMD EPYC, Intel Xeon).", "levels of the glass in our DFT code, once with HSE06 and twice with dielectric-dependent PBE0, 6 runs (104 atoms): 295 to 627 s each on 16 vCPUs (AMD EPYC, Intel Xeon).", "melt and quench of the insulator on the channel with PET-MAD, 10 runs (248 atoms): 745 to 1,504 s each on 16 vCPUs (AMD EPYC, Intel Xeon).", "r²SCAN relaxation of the stack in our DFT code, 10 runs (248 atoms): 373 to 934 s each on 16 vCPUs (AMD EPYC, Intel Xeon)."]}